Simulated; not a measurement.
{"formula": "Ti4Fe3Cu", "space_group": "P4/mmm", "property": "electric field gradients and quadrupole couplings", "method": {"name": "r²SCAN", "program": "dft", "known_error": "In our tests on 74 crystals, none a known magnet or with a U, 83 quadrupole couplings lay typically 10% from the measured ones, but small ones can be far off, and in four salts with nearly degenerate d orbitals Fe's Mössbauer splittings were mostly 1.6 to 3 times too large."}, "notes": ["The gradients are for atoms at rest. Vzz is the tensor's principal value of largest size. A coupling is the size of eQVzz/h, for the isotope's tabulated quadrupole moment Q (Stone, IAEA, INDC(NDS)-0833, 2021). A site's number counts its element's sites in the structure's order.", "The gradients are those of the magnetic state, whose order, uneven filling of the orbitals or slight distortion can give a site a gradient or an asymmetry that the structure's symmetry forbids. Where it makes a site's atoms differ, the largest is given. An NQR line leaves out the hyperfine field of that order, which would split it.", "The remaining notes are on the crystal's structure and ground state.", "r²SCAN puts the magnetic metals Cr, Fe and Co too low in energy beside many of their compounds, so one that has been made can seem unstable, most of all where that element is among its competing phases.", "r²SCAN can give a metal moments that are too large, or that the real one lacks, and can choose the wrong order."], "structure": {"cell": {"a": 2.995, "c": 12.049}, "sites": [["Ti", "2g", 0, 0, 0.1221], ["Ti", "2g", 0, 0, 0.3657], ["Fe", "1c", 0.5, 0.5, 0], ["Fe", "2h", 0.5, 0.5, 0.2496], ["Cu", "1d", 0.5, 0.5, 0.5]], "relaxed_in": "r²SCAN", "starting_structure": "a calculated one from the Alexandria database"}, "values": {"sites": {"Ti1": {"Vzz_1e21_V_per_m2": -0.19, "asymmetry": 0.0, "isotope": "49Ti", "quadrupole_coupling_size_MHz": 1.13, "highest_NQR_line_MHz": 0.242}, "Ti2": {"Vzz_1e21_V_per_m2": 0.58, "asymmetry": 0.0, "isotope": "49Ti", "quadrupole_coupling_size_MHz": 3.44, "highest_NQR_line_MHz": 0.737}, "Fe1": {"Vzz_1e21_V_per_m2": -0.63, "asymmetry": 0.0}, "Fe2": {"Vzz_1e21_V_per_m2": 0.23, "asymmetry": 0.0}, "Cu": {"Vzz_1e21_V_per_m2": -1.78, "asymmetry": 0.0, "Vzz_axis": "along c", "isotope": "63Cu", "quadrupole_coupling_size_MHz": 9.49, "highest_NQR_line_MHz": 4.74}}}, "ground_state": {"method": "r²SCAN", "program": "dft", "energy_above_hull_meV_per_atom": 25, "magnetic_order": "ferrimagnetic"}, "notes_on_the_results": {"notes": ["By Löwdin's projections, Cu's d orbitals hold 9.65 electrons, and dxy + dx²−y² − (dxz + dyz)/2 − dz² is −0.02, with z along the axis of Vzz. These counts move charge from anions to cations, so they compare only between sites with like neighbours, and to about 0.03 electron. A positive imbalance makes Vzz more positive, but uneven p orbitals, which aren't counted, often outweigh it.", "At Ti1, Ti2, Fe1 and Fe2, a coarser mesh of k-points may change the gradient by up to a quarter, or by 0.04 × 10²¹ V/m² where it is small."]}, "run_times": {"this_property": ["r²SCAN single point with electric field gradients, 2 runs (8 atoms, spin-polarised): 53 s (1,734 k-points) and 2.5 min (3,610 k-points) on 16 vCPUs.", "r²SCAN single point (8 atoms, 864 k-points, spin-polarised): 1.7 min on 4 vCPUs (AMD EPYC).", "Together these used 61 vCPU-minutes."]}}